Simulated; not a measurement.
{"material": "amorphous Nd₀.₆B₀.₄O₁.₀₉N₀.₂₇ on GaN", "family": "amorphous insulators on GaN and silicon carbide", "design": {"channel": "GaN", "host": "Nd", "guest": "B", "share": 0.4, "nitrogen": 0.2}, "what": "one cell of amorphous Nd₀.₆B₀.₄O₁.₀₉N₀.₂₇", "formula": "Nd27B18N13O48", "method": "Quenched from the melt with the learned potential PET-MAD, which also gave the vibrations, and relaxed with its cell in r²SCAN (our DFT code). The gap with vibrations is from one snapshot, so its difference from the gap at rest is noisy. A gap is at Γ. It passes over one filled level for every 20 anions, and up to as many empty ones that are spread over fewer than ten atoms. The optical permittivity is from r²SCAN in VASP.", "check_against_measurements": {"summary": "Barriers for holes were compared with 18 photoemission values from three groups, mostly of simple oxides on GaN. A change of insulator within one group's values was 0.63 eV off, against 1.03 eV for predicting no change, but among the metal oxides alone it was hardly better than predicting no change. Barriers for electrons failed the same check (1.6 eV off, no better than no change), and oxynitrides, the interface's own dipole and the other properties are unchecked.", "properties": {"barrier for holes": {"bar": "missed, with an error in a change of 0.63 eV, where 0.5 was allowed and predicting no change gives 1.03", "least_change_taken_as_resolved": "0.65 eV"}}, "failed": {"barrier for electrons": "an error in a change of 1.63 eV, against a bar of 0.50 and 1.60 for predicting no change"}}, "known_limit": "Against 12 measured cases on GaN and SiC, ten of this method's conduction edges were within about 0.8 eV, as often high as low. MgO's was about 3 eV too low, and that of an oxide of Al and Ti 1.5 eV too high. So a change in the barrier for electrons between insulators was no better than predicting none. Where our DFT code holds a lanthanide's 4f shell in the core, it uses pslibrary's PAW files with an added f projector. That projector was set by agreement with VASP, so a repeat in VASP isn't wholly independent.", "caveats": ["The learned potential treated Nd as La. DFT has Nd with its 4f shell in the core, so the edges leave out any 4f levels.", "By our own rule, a cell is partly crystallised if its cations' strongest Bragg peak is over half a perfect crystal's. Glassy ones have 0.15 to 0.4 of it, and some lie between.", "The hybrid's gaps of these glasses can miss those of real films by about 2 eV either way. Silica's is 9.9 eV against a measured 8.9 (Afanas'ev and Stesmans, 2000), and MgO's barriers on GaN are 2.3 eV for holes and 0.1 for electrons, against a measured 1.2 and 2.8 (Supardan and colleagues, 2019)."], "quench_ps": 13.8, "partly_crystallised": false, "density_g_cm3": 5.649, "optical_permittivity_zz": 4.009, "gap_ev": {"r2scan": 3.583, "hse06": 4.418, "dielectric_dependent_pbe0": 5.158, "dielectric_dependent_pbe0_with_vibrations": 4.751}, "cations": {"B": {"anions_around": 2.889, "median_bond_angstrom": 1.39}, "Nd": {"anions_around": 6.889, "median_bond_angstrom": 2.464}}, "largest_force_left_ev_angstrom": 0.039, "structure_from_learned_potential": {"lattice_angstrom": [[11.646, 0.0, 0.0], [0.0, 11.646, 0.0], [0.0, 0.0, 11.646]], "sites_fractional": [["B", 0.3784, 0.9056, 0.8479], ["O", 0.0564, 0.6188, 0.0174], ["O", 0.3128, 0.7083, 0.4308], ["B", 0.1976, 0.3901, 0.3996], ["Nd", 0.8808, 0.2456, 0.7415], ["O", 0.2608, 0.6033, 0.8663], ["O", 0.3044, 0.113, 0.4895], ["Nd", 0.5783, 0.1012, 0.97], ["O", 0.0235, 0.9329, 0.7761], ["O", 0.2152, 0.5738, 0.2087], ["O", 0.8394, 0.1159, 0.5634], ["O", 0.5746, 0.0296, 0.6113], ["O", 0.5166, 0.5245, 0.3955], ["N", 0.9378, 0.7276, 0.557], ["Nd", 0.4593, 0.5849, 0.9409], ["B", 0.815, 0.7643, 0.5667], ["Nd", 0.0171, 0.5174, 0.2059], ["O", 0.8319, 0.6464, 0.8555], ["B", 0.4764, 0.9959, 0.2136], ["Nd", 0.9797, 0.9449, 0.5796], ["O", 0.2749, 0.9356, 0.8972], ["B", 0.0777, 0.9838, 0.3078], ["Nd", 0.9925, 0.1954, 0.0954], ["Nd", 0.6211, 0.8097, 0.0979], ["O", 0.5547, 0.6455, 0.738], ["O", 0.7312, 0.0548, 0.3973], ["O", 0.0292, 0.0339, 0.4025], ["Nd", 0.4452, 0.6108, 0.5706], ["N", 0.8546, 0.3608, 0.5615], ["O", 0.4494, 0.9344, 0.3096], ["O", 0.8312, 0.6257, 0.1474], ["O", 0.7831, 0.1124, 0.0482], ["B", 0.3266, 0.2651, 0.8661], ["B", 0.2556, 0.4813, 0.1484], ["O", 0.7744, 0.864, 0.6095], ["Nd", 0.098, 0.4555, 0.9075], ["O", 0.1797, 0.1201, 0.0493], ["N", 0.6778, 0.3996, 0.1767], ["O", 0.7002, 0.2397, 0.4709], ["Nd", 0.2381, 0.3342, 0.6263], ["B", 0.7441, 0.7091, 0.8972], ["O", 0.0934, 0.448, 0.3916], ["B", 0.7564, 0.129, 0.4828], ["Nd", 0.4942, 0.3309, 0.4304], ["Nd", 0.6353, 0.8678, 0.408], ["Nd", 0.893, 0.9473, 0.9386], ["O", 0.1795, 0.3934, 0.1182], ["B", 0.595, 0.3587, 0.0978], ["N", 0.222, 0.2976, 0.8338], ["O", 0.975, 0.4271, 0.7663], ["Nd", 0.1676, 0.7794, 0.778], ["Nd", 0.5851, 0.8367, 0.7227], ["B", 0.2877, 0.1889, 0.4033], ["O", 0.5444, 0.2488, 0.1165], ["Nd", 0.1494, 0.0967, 0.8239], ["O", 0.0706, 0.1854, 0.6551], ["O", 0.3707, 0.8415, 0.7483], ["O", 0.6592, 0.6556, 0.9629], ["O", 0.0767, 0.8209, 0.9813], ["O", 0.1607, 0.8427, 0.5853], ["N", 0.6083, 0.7225, 0.2695], ["O", 0.923, 0.6062, 0.3748], ["N", 0.6604, 0.1553, 0.7741], ["N", 0.842, 0.8474, 0.1298], ["N", 0.425, 0.2225, 0.9007], ["O", 0.9737, 0.1347, 0.8988], ["N", 0.0084, 0.7515, 0.1703], ["O", 0.9544, 0.3902, 0.04], ["O", 0.2941, 0.4474, 0.438], ["Nd", 0.7764, 0.4774, 0.9936], ["N", 0.2174, 0.5803, 0.6596], ["Nd", 0.3339, 0.2412, 0.119], ["Nd", 0.2207, 0.9334, 0.1087], ["Nd", 0.8243, 0.5301, 0.678], ["O", 0.4855, 0.933, 0.8911], ["Nd", 0.1368, 0.6442, 0.4843], ["Nd", 0.5542, 0.3491, 0.7619], ["O", 0.4367, 0.7234, 0.0754], ["O", 0.9049, 0.2512, 0.2633], ["O", 0.3827, 0.4857, 0.7529], ["O", 0.3696, 0.4703, 0.1206], ["O", 0.5915, 0.0053, 0.1803], ["O", 0.4286, 0.3064, 0.607], ["O", 0.7345, 0.8282, 0.8857], ["B", 0.6176, 0.0945, 0.688], ["B", 0.958, 0.8746, 0.174], ["O", 0.5757, 0.4106, 0.9886], ["N", 0.0148, 0.9792, 0.1957], ["Nd", 0.9882, 0.243, 0.443], ["N", 0.7551, 0.6812, 0.4934], ["B", 0.8789, 0.6642, 0.4634], ["O", 0.1867, 0.9379, 0.3127], ["B", 0.7396, 0.3418, 0.5368], ["B", 0.8817, 0.7306, 0.148], ["Nd", 0.7209, 0.1802, 0.2266], ["B", 0.0514, 0.729, 0.0517], ["N", 0.1909, 0.2672, 0.4044], ["O", 0.3719, 0.2082, 0.3185], ["O", 0.648, 0.4111, 0.5697], ["O", 0.5036, 0.803, 0.5384], ["B", 0.2853, 0.5555, 0.7576], ["Nd", 0.7066, 0.5594, 0.3189], ["O", 0.3978, 0.0378, 0.1346], ["Nd", 0.4088, 0.6423, 0.264], ["Nd", 0.3222, 0.9135, 0.4814], ["O", 0.7419, 0.3996, 0.8048]]}, "structure_after_r2scan": {"lattice_angstrom": [[11.411, 0.312, -0.017], [0.312, 11.202, 0.202], [-0.017, 0.202, 11.6]], "sites_fractional": [["B", 0.3956, 0.8837, 0.8686], ["O", 0.0589, 0.6205, 0.0195], ["O", 0.3182, 0.7068, 0.4306], ["B", 0.1902, 0.3717, 0.3871], ["Nd", 0.8827, 0.2513, 0.7302], ["O", 0.2518, 0.5857, 0.8709], ["O", 0.3081, 0.1335, 0.4731], ["Nd", 0.582, 0.0984, 0.9805], ["O", 0.0239, 0.9322, 0.7805], ["O", 0.2082, 0.5685, 0.2268], ["O", 0.8426, 0.1168, 0.5603], ["O", 0.5814, 0.0487, 0.6239], ["O", 0.5167, 0.5094, 0.4074], ["N", 0.9448, 0.7279, 0.5338], ["Nd", 0.4428, 0.6031, 0.9586], ["B", 0.8189, 0.7671, 0.5502], ["Nd", 0.0141, 0.5101, 0.2019], ["O", 0.8369, 0.6371, 0.8606], ["B", 0.478, 0.9988, 0.2151], ["Nd", 0.9801, 0.9418, 0.5863], ["O", 0.2843, 0.9347, 0.8861], ["B", 0.0766, 0.9765, 0.3071], ["Nd", 0.9832, 0.1892, 0.0978], ["Nd", 0.6196, 0.8068, 0.1005], ["O", 0.622, 0.646, 0.6945], ["O", 0.7321, 0.0459, 0.4], ["O", 0.0418, 0.0256, 0.4097], ["Nd", 0.4633, 0.613, 0.5752], ["N", 0.8398, 0.3737, 0.542], ["O", 0.4429, 0.9442, 0.3141], ["O", 0.8242, 0.6248, 0.1385], ["O", 0.7846, 0.1209, 0.057], ["B", 0.326, 0.2676, 0.8638], ["B", 0.2534, 0.4911, 0.1475], ["O", 0.776, 0.8644, 0.604], ["Nd", 0.0845, 0.4592, 0.9027], ["O", 0.1776, 0.1171, 0.0471], ["N", 0.6672, 0.4066, 0.173], ["O", 0.6915, 0.2395, 0.4623], ["Nd", 0.2011, 0.3448, 0.6307], ["B", 0.7469, 0.7129, 0.891], ["O", 0.0846, 0.4328, 0.4162], ["B", 0.7545, 0.1256, 0.4805], ["Nd", 0.474, 0.3087, 0.4691], ["Nd", 0.6272, 0.867, 0.4029], ["Nd", 0.8893, 0.9572, 0.9359], ["O", 0.1836, 0.409, 0.0994], ["B", 0.5863, 0.3641, 0.0942], ["N", 0.2164, 0.3028, 0.8332], ["O", 0.9927, 0.4256, 0.7364], ["Nd", 0.1793, 0.7793, 0.7886], ["Nd", 0.5941, 0.8417, 0.72], ["B", 0.2942, 0.1931, 0.3688], ["O", 0.5431, 0.2501, 0.1137], ["Nd", 0.1484, 0.1001, 0.8333], ["O", 0.0726, 0.1803, 0.6483], ["O", 0.3996, 0.78, 0.806], ["O", 0.6481, 0.6685, 0.9486], ["O", 0.0895, 0.8282, 0.9906], ["O", 0.1705, 0.8419, 0.597], ["N", 0.5992, 0.7155, 0.2688], ["O", 0.9171, 0.5955, 0.36], ["N", 0.6825, 0.145, 0.7956], ["N", 0.8308, 0.854, 0.1233], ["N", 0.4257, 0.2243, 0.9082], ["O", 0.968, 0.1454, 0.8977], ["N", 0.0017, 0.7492, 0.1721], ["O", 0.9509, 0.3931, 0.0412], ["O", 0.287, 0.4146, 0.441], ["Nd", 0.7675, 0.4783, 0.9929], ["N", 0.2363, 0.5726, 0.66], ["Nd", 0.3283, 0.2438, 0.1151], ["Nd", 0.2391, 0.9214, 0.1053], ["Nd", 0.8063, 0.541, 0.6727], ["O", 0.4994, 0.9295, 0.899], ["Nd", 0.146, 0.6375, 0.4882], ["Nd", 0.5529, 0.3503, 0.7795], ["O", 0.4032, 0.756, 0.0872], ["O", 0.8954, 0.2625, 0.2648], ["O", 0.4209, 0.5228, 0.77], ["O", 0.3712, 0.4861, 0.1211], ["O", 0.5981, 0.9987, 0.1905], ["O", 0.4017, 0.3131, 0.645], ["O", 0.7454, 0.836, 0.873], ["B", 0.6328, 0.0986, 0.7056], ["B", 0.9468, 0.8781, 0.1759], ["O", 0.5662, 0.4207, 0.9831], ["N", 0.9982, 0.9829, 0.2061], ["Nd", 0.9879, 0.2399, 0.4345], ["N", 0.756, 0.6859, 0.4807], ["B", 0.88, 0.6618, 0.4463], ["O", 0.1885, 0.9226, 0.3012], ["B", 0.7258, 0.3409, 0.5338], ["B", 0.875, 0.7311, 0.1424], ["Nd", 0.7138, 0.1856, 0.2321], ["B", 0.0552, 0.7317, 0.058], ["N", 0.1848, 0.2591, 0.3328], ["O", 0.3955, 0.2119, 0.3051], ["O", 0.6283, 0.3898, 0.5901], ["O", 0.4919, 0.823, 0.5449], ["B", 0.3009, 0.5538, 0.7635], ["Nd", 0.7056, 0.5428, 0.3215], ["O", 0.4053, 0.0383, 0.1252], ["Nd", 0.408, 0.6351, 0.2714], ["Nd", 0.31, 0.9204, 0.4704], ["O", 0.7506, 0.3988, 0.8094]]}, "run_times": ["r²SCAN and HSE06 on the channel's crystal in our DFT code (4 atoms): 11 s on 16 vCPUs (Intel Xeon).", "melt, quench and vibrations of the glass with PET-MAD, 6 runs (106 atoms): 1,444 to 1,921 s each on 4 vCPUs (AMD EPYC).", "r²SCAN relaxation of the glass in our DFT code, 6 runs (106 atoms): 229 to 517 s each on 16 vCPUs (AMD EPYC, Intel Xeon).", "levels of the glass in our DFT code, once with HSE06 and twice with dielectric-dependent PBE0, 6 runs (106 atoms): 232 to 875 s each on 16 vCPUs (AMD EPYC, Intel Xeon).", "melt and quench of the insulator on the channel with PET-MAD, 10 runs (290 atoms): 1,197 to 2,632 s each on 16 vCPUs (AMD EPYC).", "r²SCAN relaxation of the stack in our DFT code, 10 runs (380 atoms): 529 to 1,975 s each on 16 vCPUs (AMD EPYC, Intel Xeon)."]}